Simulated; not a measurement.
{"formula": "HgCdTe2", "space_group": "Cm", "property": "second-order optical susceptibility", "method": {"name": "r²SCAN perturbation theory to third order, for the electrons at low frequency with the ions held, on the structure from r²SCAN+rVV10", "program": "The DFT code, with our own scripts for the figures over directions", "known_error": "The error of these figures isn't known, since our tests against measurement counted no such run."}, "notes": ["The response has local fields but no excitons, and keeps r²SCAN's own gap, which is about 0.3 eV on its k-mesh, though a mesh can miss the band edges.", "If spin–orbit coupling, which this response leaves out, makes the real gap narrower than r²SCAN's is without it, the electrons' response is probably larger, and if it closes or inverts the gap these values don't hold.", "The remaining notes are on the crystal's structure and ground state.", "The ground state's two gaps alone don't show whether spin–orbit coupling has inverted the bands.", "With spin–orbit coupling a gap in r²SCAN+rVV10 is usually too narrow, unless the bands are inverted, so it needn't be nearer the real one than the gap without."], "caution": "Some of these results are doubtful; see the notes after them.", "values": {"powder_d_pm_per_V": null, "largest_d_with_pump_and_harmonic_polarised_alike_pm_per_V": null}, "structure": {"cell": {"a": 15.299, "b": 4.614, "c": 7.979, "beta": 100.05}, "sites": [["Hg", "2a", 0, 0, 0], ["Hg", "2a", 0.25, 0, 0.7497], ["Cd", "2a", 0.5001, 0, 0.4996], ["Cd", "2a", 0.7501, 0, 0.2491], ["Te", "2a", 0.1878, 0, 0.0629], ["Te", "2a", 0.4376, 0, 0.812], ["Te", "2a", 0.6872, 0, 0.5613], ["Te", "2a", 0.9374, 0, 0.3134]], "relaxed_in": "r²SCAN+rVV10", "starting_structure": "a calculated one from the Alexandria database"}, "ground_state": {"method": "r²SCAN+rVV10", "program": "dft", "energy_above_hull_meV_per_atom": 5, "magnetic_order": "none"}, "notes_on_the_results": {"notes": ["This run failed a check, so its figures are only in these notes, as calculated, and aren't given as values. In r²SCAN+rVV10 the least direct gap is only 0.32 eV, under our limit of 0.7 eV, below which a response of third order depends strongly on the gap, and may not be converged.", "d = χ⁽²⁾/2 in pm/V, with x along a, y along b and z normal to both: d₁₁ = +339, d₃₂ = −304, d₁₃ = −208, d₃₃ = +168, d₁₂ = −158, d₃₁ = +139, and symmetry gives the rest.", "Kurtz and Perry's root mean square over orientations, as for a powder, is 285 pm/V. With the pump and its harmonic polarised alike, d reaches 395 pm/V, at θ = 59° from z and φ = 73° from x.", "The electrons' refractive index at low frequency is 3.251 for light polarised at θ = 1° from z and φ = 180° from x; 3.257 along a; 3.296 along b (x lies along a, and z is normal to a and b). Miller's ratio, the powder's d over the cube of the mean susceptibility of 9.68, is 0.314 pm/V. The run bounds its own numerical error at 0.12 pm/V in an entry of d.", "The remaining notes are on the crystal's structure and ground state.", "In r²SCAN+rVV10, a gap as narrow as this crystal's is often half the real one, or less."]}, "run_times": {"this_property": ["r²SCAN DFPT Raman tensors and χ⁽²⁾ with their ground state (8 atoms, 75 k-points, 486-point k-mesh for the density and further k-points of its own for the field's response): 99 min on 16 vCPUs (AMD EPYC)."]}}